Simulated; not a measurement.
{"formula": "Ti2WGa", "space_group": "P4/mmm", "property": "orbital make-up of the electronic states", "method": {"name": "r²SCAN, with Löwdin's projections of the states", "program": "our DFT code", "known_error": "In our tests on 61 crystals, our DFT code and VASP agreed within 0.05 eV on a centre and 1 point on a share nine times in ten, but another choice of orbitals often changes a share by 10 to 60% of itself, and typically moves a centre by 0.1 eV, or by 0.3 for an early metal's d and 0.7 for a metal's p."}, "notes": ["Our DFT code projects the states on free atoms' orbitals, made orthogonal by Löwdin's method, and our own script averages over energy, so counts and shares are approximate.", "A shell's centre is the mean energy of the middle 80% of its filled states, over all its element's atoms, and its marks are the means around their 10% and 90% points. Its count includes its share of the bonds, so a formally empty shell has one too.", "Energies are from the Fermi level, and states are counted down to −17 eV. A shell may have gaps between its marks, so its centre is a mean and needn't be a level. Weight in a distant band can pull a mark far out, and the centre too.", "Densities of states are of both spins, and are converged to about 5%, except beside narrow peaks and in dips. Those at the Fermi level are averaged over about 0.1 eV, so beside a steep edge they take in its tail.", "The rest of the states lies in shells that aren't named, such as most elements' outer s, or in no orbital, as between the atoms. Most metals' empty p shells aren't projected on, so their neighbours' counts and shares take in part of that weight.", "These states are calculated without spin–orbit coupling, which would split W 5d."], "caution": "The crystal's structure or ground state is in some doubt; see the notes after the results.", "values": {"filled_shells": {"Ti 3d": {"electrons_per_atom": 2.9, "centre_eV": -1.6, "lower_mark_eV": -3.9, "upper_mark_eV": -0.4}, "W 5d": {"electrons_per_atom": 5.1, "centre_eV": -1.81, "lower_mark_eV": -3.5, "upper_mark_eV": -0.6}, "Ga 4s": {"electrons_per_atom": 1.2, "centre_eV": -6.77, "lower_mark_eV": -8.6, "upper_mark_eV": -3.5}, "Ga 4p": {"electrons_per_atom": 2.6, "centre_eV": -2.61, "lower_mark_eV": -6.0, "upper_mark_eV": -0.6}}, "states_at_the_fermi_level_per_eV_per_atom": 0.52, "mean_states_per_eV_per_atom_in_ranges_from_the_fermi_level": {"−1.5 to 0 eV": 1.11, "−0.3 to 0 eV": 0.63, "0 to 0.3 eV": 0.5, "0 to 1.5 eV": 0.64}, "shares_at_the_fermi_level_percent": {"Ti 3d": 57, "W 5d": 23, "Ga 4p": 12, "the rest": 7}, "states_at_the_fermi_level_per_eV_per_atom_of_its_element": {"Ti 3d": 0.6, "W 5d": 0.48, "Ga 4s": 0.01, "Ga 4p": 0.25}}, "structure": {"cell": {"a": 3.245, "c": 6.001}, "sites": [["Ti", "2g", 0, 0, 0.2424], ["W", "1c", 0.5, 0.5, 0], ["Ga", "1d", 0.5, 0.5, 0.5]], "relaxed_in": "r²SCAN", "starting_structure": "a calculated one from the Open Quantum Materials Database"}, "ground_state": {"method": "r²SCAN", "program": "our DFT code", "energy_above_hull_meV_per_atom": 21, "magnetic_order": "none"}, "notes_on_the_results": {"notes": ["Within 1.5 eV of the Fermi level the density of states, per eV and atom and averaged over about 0.1 eV, is highest (1.42) at −1.35 eV. It stays above half of that from −1.98 to −0.23 eV, which reaches beyond those 1.5 eV. Within 1.5 eV of the Fermi level it is lowest (0.34) at +0.60 eV.", "The remaining notes are on the crystal's structure and ground state.", "Learned potentials relaxed some other structures of this formula and put them higher, and DFT didn't calculate them, so one may still be lower."]}, "run_times": {"this_property": ["Our DFT code, r²SCAN single point with density of states (4 atoms, 726 k-points, 4,400-point k-mesh for the density of states): 30 s on 4 vCPUs (AMD EPYC)."]}}